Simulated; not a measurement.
{"formula": "Co3NiRh4", "space_group": "I4/mmm", "property": "Bader charges", "method": {"name": "r²SCAN, with Bader's analysis of the density", "program": "our DFT code", "known_error": "In our tests on over 100 crystals, our DFT code's and VASP's mean charges of an element differed by 0.01 e in the median, and by about 0.3 e at most, in perchlorates, where our DFT code's match a calculation with all the electrons."}, "notes": ["Sites are numbered by element in the order of the structure's list, and are given only where an element's atoms differ by 0.05 e or more.", "A Bader charge is not an oxidation state: in a salt it's usually smaller, and in an alloy it also counts how the atoms share the space.", "Our own script averages the atoms' charges, and gives any maximum of the density on a bond between two like atoms of a non-metal or metalloid to those atoms.", "Electrons between the atoms, as in an electride, count as an atom's unless the density has a maximum there.", "The remaining notes are on the crystal's structure and ground state.", "r²SCAN puts the magnetic metals Cr, Fe and Co too low in energy beside many of their compounds, so one that has been made can seem unstable, most of all where that element is among its competing phases.", "r²SCAN can give a metal moments that are too large, or that the real one lacks, and can choose the wrong order."], "caution": "The crystal's structure or ground state is in some doubt; see the notes after the results.", "structure": {"cell": {"a": 3.8, "c": 14.034}, "sites": [["Co", "2a", 0, 0, 0], ["Co", "4e", 0, 0, 0.2503], ["Ni", "2b", 0, 0, 0.5], ["Rh", "8g", 0, 0.5, 0.1244]], "relaxed_in": "r²SCAN", "starting_structure": "a calculated one from the Alexandria database"}, "values": {"mean_charges_e": {"Co": 0.4, "Ni": 0.13, "Rh": -0.33}, "charges_of_unlike_sites_e": {"Co1": 0.45, "Co2": 0.38}, "mean_basin_volumes_Å3": {"Co": 10.4, "Ni": 10.6, "Rh": 14.9}}, "ground_state": {"method": "r²SCAN", "program": "our DFT code", "energy_above_hull_meV_per_atom": 36, "magnetic_order": "ferromagnetic"}, "notes_on_the_results": {"notes": ["The remaining notes are on the crystal's structure and ground state.", "The ground state leaves out spin–orbit coupling, which is strong on Rh, and can change or remove the moments, and with them the order and any gap."]}, "run_times": {"this_property": ["Our DFT code, r²SCAN single point with Bader charges (8 atoms, 972 k-points, spin-polarised): 2.7 min on 4 vCPUs (Intel Xeon)."]}}